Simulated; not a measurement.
{"series": "O3* → O2* + O* on Rh(111)", "what_changes": "the layer that covers the face", "about": "These values are gathered from the members' own records, and the series may have further members that aren't given here. A pair of members is compared in the methods that have both. The methods disagree on it if two put it in opposite orders, each by more than any stated margin, and it's otherwise too close to tell if one is within that margin. Signs are counted likewise. A percentage is null where the mean size is within the margin. Agreement between methods doesn't show that they're right.", "quantities": [{"quantity": "the top above the free molecule, in eV", "methods_and_checks": ["Plane-wave PAW DFT. rev-vdW-DF2 made the structures and vibrations, from starts that learned potentials proposed, and r²SCAN+rVV10, optB88-vdW and RPBE are single points on those structures. optB88-vdW is close kin to rev-vdW-DF2, so their agreement shows little. RPBE has no dispersion, so it binds large fragments too weakly, to the slab and to each other. A star marks what is adsorbed. Energies are electronic, with no zero-point energy unless they say so. PET-MAD ran with D3 dispersion. A covered cell keeps its whole layer, and no barrier to getting through that is counted. Against 15 barriers of small molecules on Ru, Rh, Ir and NiAl, derived from measurements (three are those of functionals that match molecular beams, one of them RPBE), the mean absolute error was 0.41 eV (46% of the mean size) in rev-vdW-DF2, 0.50 (55%) in r²SCAN+rVV10, 0.35 (39%) in optB88-vdW and 0.16 (18%) in RPBE. On average rev-vdW-DF2 put the 7 from the gas 0.56 eV (77%) too low, the 5 splittings on the surface 0.29 eV (31%) too low and the 3 recombinations 0.28 eV (22%) too high. In rev-vdW-DF2, 29 differences between them of over 0.2 eV (0.87 on average) were 58% off, and 86% had the right sign. So rev-vdW-DF2 missed our pass mark (0.2 eV and 25%, with differences under 50% off and 85% right in sign). RPBE met it. Trends between faces are barely tested. No measured case had a halogen, a precursor or a large ligand, or was on Mo or a silicide. That check is of clean faces. Among spectators only two values were checked, water's binding among O on Ru and CO's barrier to burning among O on Rh (with 0.44 of a layer, against the measured 0.5), and the mean absolute error was 0.18 eV (20% of the mean size) in rev-vdW-DF2, 0.33 (37%) in r²SCAN+rVV10, 0.18 (21%) in optB88-vdW and 0.27 (30%) in RPBE. These are too few for a pass."], "members": [{"member": "(Cp)*, 2 in the cell, or 1.3 a nm² (Cp is cyclopentadienyl, C5H5)", "note": "On the lowest proposed path DFT found no saddle, and its start relaxed straight to the products.", "rev-vdW-DF2": -3.14, "r²SCAN+rVV10": -3.58, "optB88-vdW": -3.25, "RPBE": -1.99}, {"member": "acac*, 2 in the cell, or 1.3 a nm² (acac is acetylacetonate, C5H7O2)", "note": "On the lowest proposed path DFT found no saddle, and its start relaxed straight to the products. Its own record lists doubts.", "optB88-vdW": -2.86, "RPBE": -1.81}, {"member": "hfac*, 2 in the cell, or 1.3 a nm² (hfac is hexafluoroacetylacetonate, C5HO2F6)", "note": "On the lowest proposed path DFT found no saddle, and its start relaxed straight to the products. Its own record lists doubts.", "rev-vdW-DF2": -2.78, "optB88-vdW": -2.9, "RPBE": -1.7}, {"member": "(Cp)*, 3 in the cell, or 1.9 a nm² (Cp is cyclopentadienyl, C5H5)", "note": "On the lowest proposed path DFT found no saddle, and its start relaxed straight to the products. Its own record lists doubts.", "r²SCAN+rVV10": -3.51, "optB88-vdW": -3.22, "RPBE": -2.01}, {"member": "(EtCp)*, 3 in the cell, or 1.9 a nm² (EtCp is ethylcyclopentadienyl, C7H9)", "note": "On the lowest proposed path DFT found no saddle, and its start relaxed straight to the products. Its own record lists doubts.", "r²SCAN+rVV10": -3.46, "optB88-vdW": -3.13, "RPBE": -1.78}, {"member": "(MeCp)*, 3 in the cell, or 1.9 a nm² (MeCp is methylcyclopentadienyl, C6H7)", "note": "On the lowest proposed path DFT found no saddle, and its start relaxed straight to the products. Its own record lists doubts.", "rev-vdW-DF2": -3.12, "r²SCAN+rVV10": -3.52, "optB88-vdW": -3.26, "RPBE": -2.09}, {"member": "acac*, 3 in the cell, or 1.9 a nm² (acac is acetylacetonate, C5H7O2)", "note": "On the lowest proposed path DFT found no saddle, and its start relaxed straight to the products. Its own record lists doubts. ", "rev-vdW-DF2": -2.86, "r²SCAN+rVV10": -3.32, "optB88-vdW": -3.06, "RPBE": -1.88}, {"member": "CH2CHCH2*, 2 in the cell, or 2.0 a nm²", "note": "On the lowest proposed path DFT found no saddle, and its start relaxed straight to the products. Its own record lists doubts.", "rev-vdW-DF2": -3.02, "r²SCAN+rVV10": -3.46, "optB88-vdW": -3.13, "RPBE": -1.84}, {"member": "Me-amd*, 4 in the cell, or 2.5 a nm² (Me-amd is N,N'-dimethylacetamidinate, C4H9N2)", "note": "On the lowest proposed path DFT found no saddle, and its start relaxed straight to the products. Its own record lists doubts.", "r²SCAN+rVV10": -3.63, "optB88-vdW": -3.36, "RPBE": -1.97}, {"member": "CH2CHCH2*, 3 in the cell, or 3.0 a nm²", "note": "On the lowest proposed path DFT found no saddle, and its start relaxed straight to the products. Its own record lists doubts.", "r²SCAN+rVV10": -3.61, "optB88-vdW": -3.25, "RPBE": -1.8}, {"member": "PF3*, 3 in the cell, or 3.0 a nm²", "note": "On the lowest proposed path DFT found no saddle, and its start relaxed straight to the products. Its own record lists doubts.", "r²SCAN+rVV10": -3.22, "optB88-vdW": -2.86, "RPBE": -1.63}, {"member": "Cl*, 4 in the cell, or 4.0 a nm²", "note": "In DFT a rough band between a minimum of the reactants and one of the products showed no saddle above both, so the top is the highest minimum on it. Its own record lists doubts.", "r²SCAN+rVV10": -2.75, "optB88-vdW": -2.49, "RPBE": -1.31}, {"member": "Cl*, 6 in the cell, or 6.0 a nm²", "note": "The saddle's mode hardly changes the reacting O–O distance, so it's mainly another motion, such as a turn, a slide or an approach to the slab. Its own record lists doubts.", "rev-vdW-DF2": -2.06, "optB88-vdW": -2.22, "RPBE": -1.04}, {"member": "O*, 6 in the cell, or 6.0 a nm²", "note": "Its own record lists doubts.", "rev-vdW-DF2": -2.22, "r²SCAN+rVV10": -2.59, "optB88-vdW": -2.3, "RPBE": -1.19}, {"member": "CO*, 10 in the cell, or 9.9 a nm²", "note": "Its own record lists doubts.", "rev-vdW-DF2": -2.09, "r²SCAN+rVV10": -2.51, "optB88-vdW": -2.21, "RPBE": -0.68}, {"member": "O*, 10 in the cell, or 9.9 a nm²", "note": "Its own record lists doubts. ", "rev-vdW-DF2": -1.01, "r²SCAN+rVV10": -1.1, "optB88-vdW": -1.12, "RPBE": -0.14}]}]}